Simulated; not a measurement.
{"formula": "Cs2AgAuH6", "space_group": "I4/mmm", "property": "Bader charges", "method": {"name": "r²SCAN, with Bader's analysis of the density", "program": "our DFT code", "known_error": "In our tests on over 100 crystals, our DFT code's and VASP's mean charges of an element differed by 0.01 e in the median, and by about 0.3 e at most, in perchlorates, where our DFT code's match a calculation with all the electrons."}, "notes": ["Sites are numbered by element in the order of the structure's list, and are given only where an element's atoms differ by 0.05 e or more.", "A Bader charge is not an oxidation state: in a salt it's usually smaller, and in an alloy it also counts how the atoms share the space.", "Our own script averages the atoms' charges, and gives any maximum of the density on a bond between two like atoms of a non-metal or metalloid to those atoms.", "The values leave out spin–orbit coupling.", "The remaining notes are on the crystal's structure and ground state.", "The gap in r²SCAN is typically 20 to 30% too narrow, by our tests."], "structure": {"cell": {"a": 6.289, "c": 9.523}, "sites": [["Cs", "4d", 0, 0.5, 0.25], ["Ag", "2a", 0, 0, 0], ["Au", "2b", 0, 0, 0.5], ["H", "4e", 0, 0, 0.1778], ["H", "8h", 0.3155, 0.3155, 0]], "relaxed_in": "r²SCAN", "starting_structure": "a calculated one, made by putting other elements into a structure from the Materials Project or the Crystallography Open Database and relaxing it with the learned potential PET-OMat"}, "values": {"mean_charges_e": {"Cs": 0.82, "Ag": 0.05, "Au": 0.05, "H": -0.29}, "charges_of_unlike_sites_e": {"H1": -0.41, "H2": -0.23}, "mean_basin_volumes_Å3": {"Cs": 37.3, "Ag": 28.7, "Au": 26.8, "H": 9.7}}, "ground_state": {"method": "r²SCAN", "program": "our DFT code", "energy_above_hull_meV_per_atom": 6, "magnetic_order": "none"}, "run_times": {"this_property": ["Our DFT code, r²SCAN single point with Bader charges (10 atoms, 200 k-points): 18 s on 4 vCPUs (Intel Xeon)."]}}